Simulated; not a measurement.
{"formula": "La4BiSbN", "space_group": "Cmcm", "property": "orbital make-up of the electronic states", "method": {"name": "r²SCAN+rVV10, with Löwdin's projections of the states", "program": "our DFT code", "known_error": "In our tests on 61 crystals, our DFT code and VASP agreed within 0.05 eV on a centre and 1 point on a share nine times in ten, but another choice of orbitals often changes a share by 10 to 60% of itself, and typically moves a centre by 0.1 eV, or by 0.3 for an early metal's d and 0.7 for a metal's p."}, "notes": ["Our DFT code projects the states on free atoms' orbitals, made orthogonal by Löwdin's method, and our own script averages over energy, so counts and shares are approximate.", "A shell's centre is the mean energy of the middle 80% of its filled states, over all its element's atoms, and its marks are the means around their 10% and 90% points. Its count includes its share of the bonds, so a formally empty shell has one too.", "What a shell has below the lowest energy that is counted, as in the 2s bands of N, O and F, is left out, so its count can be short.", "Energies are from the Fermi level, and states are counted down to −12 eV, or −17 for Bi 6s and Sb 5s. A shell may have gaps between its marks, so its centre is a mean and needn't be a level. Weight in a distant band can pull a mark far out, and the centre too.", "Densities of states are of both spins, and are converged to about 5%, except beside narrow peaks and in dips. Those at the Fermi level are averaged over about 0.1 eV, so beside a steep edge they take in its tail.", "The rest of the states lies in shells that aren't named, such as most elements' outer s, or in no orbital, as between the atoms. Most metals' empty p shells aren't projected on, so their neighbours' counts and shares take in part of that weight.", "The d shell of La is wide enough to take in part of the neighbours' states, so its weight in the filled states and at the Fermi level can be too high.", "The f shell of La is empty in the free atom, so its count is mixed in from other states, and its weight in the filled states and at the Fermi level depends much on the projection.", "These states are calculated without spin–orbit coupling, which would split Bi 6p and Sb 5p.", "The remaining notes are on the crystal's structure and ground state.", "r²SCAN+rVV10 can give a metal moments that are too large, or that the real one lacks, and can choose the wrong order."], "values": {"filled_shells": {"La 5d": {"electrons_per_atom": 1.9, "centre_eV": -2.21, "lower_mark_eV": -5.4, "upper_mark_eV": -0.2}, "La 4f": {"electrons_per_atom": 0.2, "centre_eV": -2.11, "lower_mark_eV": -3.7, "upper_mark_eV": -0.2}, "Bi 6s": {"electrons_per_atom": 1.6, "centre_eV": -10.95, "lower_mark_eV": -11.1, "upper_mark_eV": -10.8}, "Bi 6p": {"electrons_per_atom": 3.7, "centre_eV": -2.48, "lower_mark_eV": -3.5, "upper_mark_eV": -1.8}, "Sb 5s": {"electrons_per_atom": 1.5, "centre_eV": -9.37, "lower_mark_eV": -9.6, "upper_mark_eV": -9.2}, "Sb 5p": {"electrons_per_atom": 3.7, "centre_eV": -2.62, "lower_mark_eV": -3.5, "upper_mark_eV": -1.9}, "N 2p": {"electrons_per_atom": 3.8, "centre_eV": -3.24, "lower_mark_eV": -4.2, "upper_mark_eV": -2.0}}, "states_at_the_fermi_level_per_eV_per_atom": 0.46, "mean_states_per_eV_per_atom_in_ranges_from_the_fermi_level": {"−1.5 to 0 eV": 0.3, "−0.3 to 0 eV": 0.57, "0 to 0.3 eV": 0.78, "0 to 1.5 eV": 1.38}, "shares_at_the_fermi_level_percent": {"La 5d": 79, "La 4f": 9, "N 2p": 3, "Sb 5p": 2, "Bi 6p": 2, "the rest": 6}, "states_at_the_fermi_level_per_eV_per_atom_of_its_element": {"La 5d": 0.64, "La 4f": 0.07, "Bi 6s": 0.005, "Bi 6p": 0.053, "Sb 5s": 0.007, "Sb 5p": 0.055, "N 2p": 0.087}}, "structure": {"cell": {"a": 6.775, "b": 18.16, "c": 6.765}, "sites": [["La", "4c", 0, 0.0672, 0.25], ["La", "4c", 0, 0.4173, 0.25], ["La", "8d", 0.25, 0.25, 0], ["Bi", "4c", 0, 0.6095, 0.25], ["Sb", "4c", 0, 0.8865, 0.25], ["N", "4c", 0, 0.2875, 0.25]], "relaxed_in": "r²SCAN+rVV10", "starting_structure": "a calculated one from the Alexandria database"}, "ground_state": {"method": "r²SCAN+rVV10", "program": "our DFT code", "energy_above_hull_meV_per_atom": 67, "magnetic_order": "antiferromagnetic"}, "notes_on_the_results": {"notes": ["Within 1.5 eV of the Fermi level the density of states, per eV and atom and averaged over about 0.1 eV, is highest (4.82) at the upper end of that range. Within 1.5 eV of the Fermi level it is lowest (0.006) at −1.15 eV."]}, "run_times": {"this_property": ["Our DFT code, r²SCAN+rVV10 single point with density of states (28 atoms, 108 k-points, 400-point k-mesh for the density of states, spin-polarised): 4.8 min on 16 vCPUs (AMD EPYC)."]}}